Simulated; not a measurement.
{"formula": "IrAlSi", "space_group": "Amm2", "property": "Mössbauer parameters", "of": {"nucleus": "193Ir"}, "method": {"name": "r²SCAN", "program": "dft", "known_error": "These runs use's own PAW data, which differ from the ground state's."}, "notes": ["Spin–orbit coupling is left out, which can move the gradients at and beside Ir. In our tests it moved some heavy elements' by next to nothing, and Bi's in Bi₂Se₃ by over half."], "values": {"sites": {"Ir1": {"isomer_shift_mm_per_s": 1.31, "quadrupole_splitting_mm_per_s": 3.41, "Vzz_1e21_V_per_m2": 21.0, "asymmetry": 0.59, "Vzz_axis": "along a"}, "Ir2": {"isomer_shift_mm_per_s": 0.76, "quadrupole_splitting_mm_per_s": 4.66, "Vzz_1e21_V_per_m2": 29.4, "asymmetry": 0.42, "Vzz_axis": "along a"}}, "mean_isomer_shift_mm_per_s": 0.95}, "structure": {"cell": {"a": 3.504, "b": 10.782, "c": 6.904}, "sites": [["Ir", "2a", 0, 0, 0], ["Ir", "4e", 0.5, 0.1485, 0.4969], ["Al", "2a", 0, 0, 0.3626], ["Al", "4d", 0, 0.1997, 0.8107], ["Si", "2b", 0.5, 0, 0.7563], ["Si", "4e", 0.5, 0.1431, 0.1303]], "relaxed_in": "r²SCAN", "starting_structure": "a calculated one from the Alexandria database"}, "ground_state": {"method": "r²SCAN", "program": "dft", "energy_above_hull_meV_per_atom": 79, "magnetic_order": "none"}, "notes_on_the_results": {"notes": ["The parameters are for atoms at rest. Velocities are for the γ ray of 73 keV. The splitting has the sign of eQVzz, for the ground level's tabulated quadrupole moment Q of +751 mb (Stone, IAEA, INDC(NDS)-0833, 2021). A site's number counts its element's sites in the structure's order.", "By Löwdin's projections in the DFT code, Ir1's d orbitals hold 8.12 electrons, and dxy + dx²−y² − (dxz + dyz)/2 − dz² is +0.05, with z along the axis of Vzz; Ir2's d orbitals hold 8.15 electrons, and dxy + dx²−y² − (dxz + dyz)/2 − dz² is −0.12, with z along the axis of Vzz. These counts move charge from anions to cations, so they compare only between sites with like neighbours, and to about 0.03 electron. A positive imbalance makes Vzz more positive, but uneven p orbitals, which aren't counted, often outweigh it.", "The isomer shift is against Ir metal, from the density at the nucleus by a straight line that is fitted to the measured shifts of 7 sites. So few sites make the known error itself unsure, and five of them are complex ions, which we calculated in salts of our own choice.", "The remaining notes are on the crystal's structure and ground state.", "Another structure of this formula, one built by analogy with a form of UIrSi, in space group Pmn2_1, lies 69 meV per atom below the crystal."]}, "run_times": {"this_property": ["r²SCAN single point with electric field gradients (9 atoms, 3,072 k-points): 47 s on 4 vCPUs (Intel Xeon).", "r²SCAN single point with electric field gradients on a coarser k-mesh as a check (9 atoms, 1,500 k-points): 37 s on 4 vCPUs (Intel Xeon).", "r²SCAN single point (9 atoms, 672 k-points): 57 s on 4 vCPUs (Intel Xeon).", "Together these used 9.4 vCPU-minutes."]}}